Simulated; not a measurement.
{"formula": "Sm2Ti2O5S2", "space_group": "I4/mmm", "property": "an insulator's quasiparticle gap, as photoemission measures it", "method": {"name": "G₀W₀, starting from the crystal as relaxed in r²SCAN", "program": "dft", "settings": {"start": "r²SCAN"}, "as_run": ["G₀W₀ from r²SCAN, by the DFT code, on the structure that r²SCAN relaxed in the DFT code, with the screening's full dependence on frequency and without spin–orbit coupling or phonons."], "by_quantity": ["band gap, least direct gap: G₀W₀ from r²SCAN"], "in_general": "One step of many-body perturbation theory corrects a starting functional's band edges for screened exchange and correlation. Excitons, phonons and spin–orbit coupling, which usually lower absorption edges, are left out. Started from r²SCAN it averaged 0.1 eV above 24 simple solids' measured gaps, and started from HSE06 0.3, scattering by 0.2. Those tests extrapolated the basis, where this calculation takes the DFT code's correction for it, and their errors needn't hold where compact d or f levels form a band edge. The DFT code calculates the quasiparticle levels. Our own scripts extrapolate them in k-points, apply the DFT code's correction for the incomplete basis, interpolate the corrections onto the crystal's denser bands, and for heavy atoms may estimate spin–orbit coupling from its effect in r²SCAN.", "caveats": ["Our PAW files hold the 4f electrons of Sm in the core, as those of a trivalent ion, so its 4f moments and levels are left out unless a method treats that shell by name."]}, "notes": ["G₀W₀ from r²SCAN, by the DFT code, on the structure that r²SCAN relaxed in the DFT code, with the screening's full dependence on frequency and without spin–orbit coupling or phonons."], "caution": "Some of these results are doubtful; see the notes after them.", "values": {"band_gap_by_G₀W₀_from_r²SCAN_in_eV": 2.36, "least_direct_gap_by_G₀W₀_from_r²SCAN_in_eV": 2.36, "excess_of_the_least_direct_gap_over_the_band_gap_by_G₀W₀_from_r²SCAN_in_eV": 0}, "structure": {"cell": {"a": 3.816, "c": 23.136}, "sites": [["Sm", "4e", 0, 0, 0.3344], ["Ti", "4e", 0, 0, 0.0776], ["O", "2a", 0, 0, 0], ["O", "8g", 0, 0.5, 0.0972], ["S", "4e", 0, 0, 0.2038]], "relaxed_in": "r²SCAN", "starting_structure": "a measured one from the Crystallography Open Database"}, "notes_on_the_results": {"notes": ["Band gap by G₀W₀: 2.36 eV, direct, at the zone-boundary point k = (0, 0, 1). Other k-points, in another valley or along a flat band, lie so near an edge in energy that whether the gap is direct is too close to tell. Taken at face value, the valence band is about as high at Γ as at the zone-boundary point k = (0, 0, 1), and the conduction band is about as high at Γ as at the zone-boundary point k = (0, 0, 1). In r²SCAN the valence-band top is at Γ, where G₀W₀'s band is too near its own top to tell which is higher. In r²SCAN the conduction-band bottom is at Γ, where G₀W₀'s band is too near its own bottom to tell which is lower. Here k is in the reciprocal axes of the conventional cell.", "In r²SCAN, G₀W₀'s two edge states lie 1.16 eV apart. The quasiparticles' weights Z are 0.78 at the top and 0.73 at the bottom.", "Convergence: 147 k-points, with the screening and the empty bands cut off at 100 eV, give an unconverged 2.74 eV between the final edge states. Extrapolating the mesh, from 72 and 147 points, changes that by 0.00 eV. The DFT code's own correction for the incomplete basis, taken from two further runs on that finer mesh, one without it and one with it and with the program's own choice of bands and screening cutoff, changes those states' separation by −0.38 eV. An edge lies between the mesh's points, where the correction is interpolated. The numerical error is about ±0.25 eV, mostly from the basis. That error's share from the basis isn't measured for this crystal, but is taken as 40% of the correction, and at least 0.25 eV.", "G₀W₀ more than doubles r²SCAN's gap, so it depends more than usual on that start. In our tests on 14 such crystals (with an extrapolated basis), a start from HSE06 gave 0.1 to 1.3 eV more, with a median of 0.45. The compact d levels of Ti converge very slowly with the basis in GW, so where they form a band edge, the gap rests on the DFT code's correction for that basis, and may be off by a few tenths of an eV. But its accuracy isn't established for Ti, where the error may be larger. The 4f electrons of Sm are held in the core, so this is the gap between the other bands, and any 4f level inside it is missed."], "on_the_method": {"caveats": ["The compact d levels of Ti converge very slowly with the basis in GW, so where they form a band edge, the gap rests on the DFT code's correction for that basis, and may be off by a few tenths of an eV. But its accuracy isn't established for Ti, where the error may be larger.", "An edge lies between the mesh's points, where the correction is interpolated. The numerical error is about ±0.25 eV, mostly from the basis. That error's share from the basis isn't measured for this crystal, but is taken as 40% of the correction, and at least 0.25 eV.", "G₀W₀ more than doubles r²SCAN's gap, so it depends more than usual on that start. In our tests on 14 such crystals (with an extrapolated basis), a start from HSE06 gave 0.1 to 1.3 eV more, with a median of 0.45."], "uncertainty_of_the_calculation": {"band gap": "0.25 eV"}}}, "run_times": {"this_calculation": ["G₀W₀@r²SCAN quasiparticle energies with their ground state, 2 runs (11 atoms, 426 bands, 100 eV screening cutoff): 3.8 min (72 k-points) and 9.3 min (147 k-points) on 16 vCPUs (Intel Xeon).", "G₀W₀@r²SCAN quasiparticle energies without the basis correction, with their ground state (11 atoms, 147 k-points, 426 bands, 100 eV screening cutoff): 30 s on 16 vCPUs (Intel Xeon).", "G₀W₀@r²SCAN quasiparticle energies with the basis correction, with their ground state (11 atoms, 147 k-points, 270 bands, 100 eV screening cutoff): 33 s on 16 vCPUs (Intel Xeon).", "r²SCAN single point with band energies (11 atoms, 49 k-points, bands at 29 k-points): 7 s on 4 vCPUs (Intel Xeon).", "Together these used 3.8 vCPU-hours."]}}